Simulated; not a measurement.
{"formula": "K2CoPd2O6", "space_group": "C2/m", "property": "magnetic ground state among collinear orders", "method": {"name": "r²SCAN+U (U = 2.3 eV on Co)", "program": "dft", "known_error": "On oxides and halides with a U in our tests, it told rightly whether a magnet has a net moment or is an antiferromagnet in 158 of 184, missed measured ordered moments by 0.3 μB on average, and gave an order to 10 of 11 that really have none. Its competing phases and elements may have used any of our builds. Put on one zero, their energies agreed within 0.13 meV per atom in nine of ten, but about one magnetic run in fifty ended in another state."}, "notes": ["The moments are spins alone, and a site's is that within a sphere whose radius is about 0.4 of its atom's shortest bond.", "A label such as O1 counts that element's sites, in the structure's order.", "In our tests on oxides, the gap in r²SCAN with a U missed measured ones by 0.5 eV on average, and was about as often too wide as too narrow."], "caution": "Some of these results are doubtful; see the notes after them.", "values": {"magnetic_order": "ferromagnetic", "kind_of_order_is_decided_in_this_method": false, "net_moment_μB_per_formula_unit": 3.0, "magnetisation_T": 0.23, "site_moments_μB": {"Co": 2.61, "O1": 0.04, "O2": 0.04}, "list_of_orders": [{"order": "spins opposed in all of the Co–Co pairs at 5.32 Å, half at 5.34 Å and none at 6.30 Å", "energy_meV_per_magnetic_atom": -0.3}, {"order": "spins opposed in all of the Co–Co pairs at 5.32 Å, half at 5.34 Å and all at 6.30 Å", "energy_meV_per_magnetic_atom": -0.2}, {"order": "spins opposed in none of the Co–Co pairs at 5.32 Å, all at 5.34 Å and all at 6.30 Å", "energy_meV_per_magnetic_atom": -0.1}, {"order": "spins opposed in none of the Co–Co pairs at 5.32 Å, all at 5.34 Å and none at 6.30 Å", "energy_meV_per_magnetic_atom": -0.1}, {"order": "parallel spins", "energy_meV_per_magnetic_atom": 0}]}, "structure": {"cell": {"a": 5.321, "b": 9.266, "c": 6.297, "beta": 105.81}, "sites": [["K", "4g", 0, 0.1644, 0], ["Co", "2c", 0, 0, 0.5], ["Pd", "4h", 0, 0.334, 0.5], ["O", "4i", 0.2894, 0, 0.3301], ["O", "8j", 0.2256, 0.1725, 0.6684]], "relaxed_in": "r²SCAN+U (U = 2.3 eV on Co)", "starting_structure": "a calculated one from the Alexandria database"}, "ground_state": {"method": "r²SCAN+U", "program": "dft", "energy_above_hull_meV_per_atom": 0}, "notes_on_the_results": {"notes": ["By their coarse meshes of k-points, the list's energies can be several meV off.", "The lowest orders that were compared lie within 1 meV per magnetic atom of each other, so in this method the crystal would order only below about 10 K, if at all, unless other pairs of spins couple more strongly.", "The magnetic order is undecided, since the lowest states are too close to rank with confidence. One of them has opposed spins and no net moment, and the values are for another.", "No state is clearly lower than this one, of those found from seven collinear starts. The list's distances and energies, per Co, are from rougher runs with fewer k-points, on the structure relaxed from parallel spins. With the full k-points, and relaxed only where that promised a gain, the best other state lies 0.3 meV per Co lower. That is so slight that parallel spins are shown by convention. The list leaves out further states, from 0.0 up.", "The electrons with a U may settle in several states, and this is the lowest that a search found in this cell."]}}